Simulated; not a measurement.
{"formula": "C8H14MgN4O8", "space_group": "P2_1/c", "property": "effective masses", "method": {"name": "r²SCAN+rVV10 without spin–orbit coupling or phonons, as the bare bands' conductivity masses, averaged over each edge's carriers at 300 K", "program": "The DFT code and BoltzTraP2 26.3.1"}, "notes": ["A carrier's mass is the harmonic mean over directions.", "The distance to the next band is the least at one k-point, among the states within 0.1 eV of the edge.", "A density-of-states mass gives the effective density of states at 300 K, and can lie under the conductivity mass where a band isn't parabolic.", "Values are capped at 50 mₑ. A heavier mass is only rough, and the interpolation's noise can make it far too light.", "Coordinates of k are in the reciprocal axes of the conventional cell.", "The remaining notes are on the crystal's structure and ground state.", "In a crystal of molecules, the gap in r²SCAN+rVV10 was typically 35 to 45% narrower than by G₀W₀ in our tests."], "caution": "Some of these results are doubtful; see the notes after them.", "structure": {"cell": {"a": 5.098, "b": 13.937, "c": 8.78, "beta": 100.55}, "sites": [["Mg", "2a", 0, 0, 0], ["C", "4e", 0.0965, 0.1641, 0.5753], ["C", "4e", 0.2532, 0.203, 0.9624], ["C", "4e", 0.4332, 0.2385, 0.4015], ["C", "4e", 0.4383, 0.1402, 0.4276], ["O", "4e", 0.0962, 0.5875, 0.3322], ["O", "4e", 0.2394, 0.1124, 0.9413], ["O", "4e", 0.3232, 0.5495, 0.6602], ["O", "4e", 0.4144, 0.5789, 0.1238], ["N", "4e", 0.0816, 0.244, 0.0493], ["N", "4e", 0.2649, 0.1059, 0.5193], ["H", "4e", -0.0299, 0.1311, 0.6478], ["H", "4e", 0.0568, 0.6541, 0.3631], ["H", "4e", 0.2213, 0.5909, 0.2599], ["H", "4e", 0.2838, 0.0344, 0.5487], ["H", "4e", 0.3927, 0.5005, 0.7365], ["H", "4e", 0.4813, 0.5719, 0.6195], ["H", "4e", 0.4324, 0.7307, 0.6673]], "relaxed_in": "r²SCAN+rVV10", "starting_structure": "a measured one from the Crystallography Open Database"}, "values": {"electron_mass_mₑ": 36, "electron_masses_by_direction_mₑ": {"at 11° from a": 31, "along b": 32, "at 11° from the normal to the ab plane": "over 50"}, "electron_density_of_states_mass_mₑ": 20, "effective_density_of_conduction_states_at_300_K_per_cm3": 2.3e+21, "conduction_bottom_at": "near k = (0.44, 0, −0.63)", "distance_to_the_next_conduction_band_eV": 0.0, "hole_mass_mₑ": 27, "hole_masses_by_direction_mₑ": {"at 3° from the normal to the bc plane": 18, "along b": 23, "at 3° from c": "over 50"}, "hole_density_of_states_mass_mₑ": 18, "effective_density_of_valence_states_at_300_K_per_cm3": 2e+21, "valence_top_at": "Γ", "distance_to_the_next_valence_band_eV": 0.0}, "ground_state": {"method": "r²SCAN+rVV10", "program": "dft", "energy_above_hull_meV_per_atom": 115, "magnetic_order": "none"}, "notes_on_the_results": {"notes": ["Electrons, whose edge lies at a point near k = (0.44, 0, −0.63): 31.4 mₑ at 11° from a, 31.5 along b and 52 at 11° from the normal to the ab plane, with a harmonic mean of 36.3. Their density-of-states mass, with all bands and valleys, is 20.1 mₑ. At the edge's own wavevector, the next band lies 0.03 eV higher. Among the states within 0.1 eV of the edge, that vertical distance falls to zero.", "Holes, whose edge lies at Γ: 18.0 mₑ at 3° from the normal to the bc plane, 23.3 along b and 93 at 3° from c, with a harmonic mean of 27.4. Their density-of-states mass, with all bands and valleys, is 18.3 mₑ. At the edge's own wavevector, the next band lies 0.02 eV lower. Among the states within 0.1 eV of the edge, that vertical distance falls to zero.", "HSE06 puts the conduction bottom at zone-boundary point k = (0.5, 0, −0.5), so the electrons' masses may differ from these.", "The interpolation failed our checks on a uniform k-mesh of 105 points, so these masses are from one of 270, with any finer points near the band edges.", "The remaining notes are on the crystal's structure and ground state.", "Its volume ends 6% smaller than in the measured structure from which it began. The calculation leaves out thermal and zero-point expansion."], "on_the_method": {"known_error": "We have no test on crystals of molecules or on bands as narrow as its electrons' and holes', whose masses depend strongly on the functional, and whose real carriers often hop as small polarons."}}, "run_times": {"this_property": ["r²SCAN+rVV10 single point with band energies, 11 runs (70 atoms, 16 k-points): from 8 s (bands at 1 k-point) to 3.0 min (bands at 320 k-points) on 16 vCPUs, summing to 14 min.", "BoltzTraP2, band interpolation and Boltzmann transport, 2 runs (70 atoms, 8 bands): 3 s (161 irreducible k-points) and 7 s (795 irreducible k-points) on 4 vCPUs (AMD EPYC).", "Together these used 3.7 vCPU-hours."]}}